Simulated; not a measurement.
{"film": "porous organosilicate glass (SiCOH) with two methyl groups to three Si", "gas": "CH₄", "method": "Plane-wave PAW DFT in VASP 6.6.1, at Γ, in fixed periodic cells with one neutral molecule or atom of the gas. The learned potential PET-MAD-S 1.6, with D3, proposed the sites and paths, and chose the optimiser's steps. Any structure here was then relaxed on r²SCAN+rVV10's own forces, with a cutoff of 400 eV and VASP's standard PAW datasets for most non-metals. Those settings also gave the vibrations, and leave multiple bonds such as N₂'s about 1% too long. Energies are single points at those structures, with more accurate datasets and a cutoff of 600 eV, in r²SCAN+rVV10, rev-vdW-DF2, PBE0-D3(BJ) and r²SCAN. The last lacks long-range dispersion, and any of them may prefer another site or path than the first's. Spin is assumed to be absent. Energies have no zero-point or thermal term, unless they say so.", "cells": "The film is modelled by 5 periodic cells, with no surface, which were chosen from 12 for a low energy and a wide gap. Each was built from chosen groups, with no dangling bond, by Wooten, Winer and Weaire's bond switching on our own rough springs, at a chosen 1.12 g/cm³ and around a pore about 1 nm wide, so its chemistry is assumed, and a deposited film has more defects. The learned potential PET-MAD-S 1.6 then relaxed each, with or without a brief anneal, and kept whichever of 50 or more local disturbances lowered it, and r²SCAN+rVV10 relaxed it to zero stress. This case tried 5 of them, with their atoms relaxed again in VASP.", "check_against_measurements": "This case has no verdict of its own. r²SCAN+rVV10's medians, with zero-point energy, were compared with measurements by marks that were set beforehand. Plain, melt-quenched amorphous SiO₂ passes, against silica glass. For He, Ne, H₂, O₂, Ar and N₂ the barriers to diffusion are off by 0.11 eV (14%) on average, and the permeabilities, at 200 to 1,000 °C, by a factor of 5. With Kr too, the permeabilities' activation energies are off by 0.16 eV (19%). Ar's barriers are too high, and O₂'s and N₂'s too low. SiO₂ of ordinary density that was built by bond switching is too open: its permeabilities are about 30 times too high, and their activation energies just miss their mark of 25%. A looser set of four barriers to diffusion, whose real films may differ from these cells, is off by 44%, and misses its mark of 35%. He's in amorphous ZrSiO₄ is within 1%, and water's is too low by under 10% in SiO₂ and by about a quarter in porous SiCOH, but H₂'s in hydrogenated carbon is six times too high. Against membranes that probably have pores or defects, with no mark, the activation energies of He and H₂ in SiC:H are six to eight times too high, and in the most methylated SiCOH, He's is about 20% too high and CO₂'s a third of the measured one. So a deposited film may pass a gas far more easily than these cells do.", "known_errors": "These are of the barrier to permeation in r²SCAN+rVV10, with percentages of the values' mean size. A case's cells scatter by 0.42 eV (37%) on average, as a standard deviation, so a median of five is itself rough. In cells of 22 films, nearly all of light elements, eight k-points or single points in a second code (our DFT code) each moved it by under 0.01 eV (under 1%) on average. Relaxing at the final settings moved it by 0.02 eV (1%), mostly through one cell that fell by a fifth. In the learned potential, eight copies of the cell with one molecule lowered it by 0.04 eV (3%) on average, and by up to 0.12 eV, in the 20 that converged. A harder search from another seed gave the same value, to 0.03 eV, in 24 of 28 cells, a lower one in two, a higher one in one, and no path in one. ", "film_alone": {"atoms_in_a_cell": {"Si": 27, "C": 18, "O": 45, "H": 54}, "density_g_per_cm3": 1.32, "median_gap_at_Γ_eV": {"r²SCAN+rVV10": 6.24, "rev-vdW-DF2": 5.26, "PBE0-D3(BJ)": 7.77, "r²SCAN": 6.38}}, "definitions": "A cell's path is the lowest that was found on which the gas can go on without end, in any one direction, through the periodic film. A window is a narrow place between two voids, and a top is a maximum of the energy along a path. The barrier to permeation is the highest top's energy minus the free gas's, and is negative where the whole path lies below that. The barrier to diffusion is that top's energy minus the cell's lowest site's, for a gas that has come to equilibrium among the sites. The gas has to stay whole, with no new covalent bond, though it may bind to a metal's ion, and H₂O, NH₃, HF and H₂ to any cation. Nothing here includes pinholes, cracks, grain boundaries, pores wider than a cell or transport after a reaction, any of which can carry far more in a real film. The potential searched the windows, dropping any hop in which the gas reacts, and it alone shows that a path joins up. DFT converged those of its tops that could be the highest, and their rivals, and then relaxed to both sides of the highest. A ring is a loop of the film's bonds at that top. The gas is followed in straight lines from the top to the minima on both sides, and may cross the smallest ring well before or after the top, which counts only if that ring is still whole. A larger ring is also named if one was found around the gas at the top. A top's lowest vibration is taken for the one along the path, and is left out. The gas's vibrations are harmonic, with the film held. One whose force constant is negative or under 0.05 eV/Å² is listed as soft, and is raised to that wherever it's used. The film's strain energy is that of its atoms as they stand, with the gas taken away, minus the relaxed film's. Two of the film's atoms count as bonded up to 0.33 Å beyond their covalent radii's sum, but not a metal to a metal, Si or Ge, nor two cations that only share an edge. A bond is listed as broken or made only if their distance also changes by more than 0.5 Å.", "cells_with_a_value": 5, "doubts": ["Some of these results are doubtful; see the notes after them."], "median_barrier_to_permeation_eV": {"r²SCAN+rVV10": -0.14, "rev-vdW-DF2": -0.11, "PBE0-D3(BJ)": -0.16, "r²SCAN": 0.0}, "methods_with_dispersion_agree_on_that": {"on_the_sign": true, "spread_eV": 0.05, "as_a_percent_of_r²SCAN+rVV10's": 36}, "median_barrier_to_diffusion_eV": {"r²SCAN+rVV10": 0.11, "rev-vdW-DF2": 0.14, "PBE0-D3(BJ)": 0.11, "r²SCAN": 0.08}, "r²SCAN+rVV10's_medians_with_the_gas's_zero-point_energy_eV": {"permeation": -0.1, "diffusion": 0.12}, "rough_permeability": {"about": "By transition-state theory at each cell's highest top alone: (kT/h) × (q_top/q_gas) × exp(−E/kT) × L²/(3V) ÷ RT. E is the barrier to permeation with no zero-point energy, L the path's repeat and V the cell's volume. q_top is the partition function of the gas's vibrations there, less the lowest, and q_gas the free ideal gas's in a unit volume, both from the bottoms of their wells. Every method takes r²SCAN+rVV10's vibrations. For a dilute gas, the flux through a film is this times the difference in pressure, divided by the thickness. It leaves out other paths and tops, tunnelling, the film's own motion and any change in the film on heating. It's therefore uncertain by a power of ten at best, and by many where the barrier is high, the film is cold or the cells differ.", "median_log10_of_mol_per_m_s_Pa": {"25 °C": {"r²SCAN+rVV10": -12.0, "rev-vdW-DF2": -12.2, "PBE0-D3(BJ)": -11.6, "r²SCAN": -13.9}, "200 °C": {"r²SCAN+rVV10": -12.3, "rev-vdW-DF2": -12.4, "PBE0-D3(BJ)": -12.0, "r²SCAN": -13.5}, "400 °C": {"r²SCAN+rVV10": -12.3, "rev-vdW-DF2": -12.5, "PBE0-D3(BJ)": -12.2, "r²SCAN": -13.2}}, "r²SCAN+rVV10's_in_each_cell": {"25 °C": [-12.2, -11.6, -11.4, -12.0, -12.1], "200 °C": [-12.6, -12.1, -11.9, -12.3, -12.6], "400 °C": [-12.8, -12.3, -12.1, -12.3, -12.7]}}, "by_cell": {"cell 1": {"search": "The potential tried 75 windows and relaxed 66 hops among 106 sites, in 25,438 force calls. The path repeats after 13.3 Å. DFT was run at 5 of its 7 tops, and at 11 of rival paths.", "highest_top": {"energy_above_the_free_gas_eV": {"r²SCAN+rVV10": -0.14, "rev-vdW-DF2": -0.09, "PBE0-D3(BJ)": -0.16, "r²SCAN": 0.04}, "r²SCAN+rVV10": {"it_is": "the highest of a few structures that were relaxed across the path, as no saddle converged near the proposed one", "zero-point_energy_above_the_free_gas's_eV": 0.04, "gas's_wavenumbers_per_cm": ["soft", 90, 110, 180, 190, 1310, 1320, 1330, 1550, 1550, 3010, 3120, 3140, 3170], "gas's_bonds_Å": [1.088, 1.09, 1.092, 1.093], "nearest_contacts_Å": "H···O 2.29, H···H 2.49, H···H 2.55, H···O 2.60, H···H 2.61, H···H 2.64", "gas's_Bader_charge": -0.01, "from_its_centre_to_the_untouched_film's_nearest_atom_Å": 2.39, "film's_largest_move_Å": "H 1.25", "film's_strain_energy_eV": 0.03, "film's_bonds_changed": "none", "gas's_atoms_from_its_centre_Å": "C 0.00 0.00 0.00; H 0.09 -1.08 -0.13; H 0.57 0.30 0.88; H -1.05 0.27 0.13; H 0.39 0.50 -0.88", "film's_atoms_within_4_Å_of_that_centre": "H -1.22 -1.44 2.10; H -1.19 0.24 2.65; H 3.03 0.88 0.11; H -2.78 -1.59 0.33; O 1.57 1.13 -2.74; C -1.43 -0.78 2.95; H 3.29 -0.62 -0.81; H 0.08 -1.58 -3.15; O -3.17 1.10 -1.12; H -2.64 -1.95 -1.40; C 3.55 0.44 -0.75; C -3.34 -1.68 -0.60; H -2.05 3.29 0.74; H -0.75 -1.06 3.77"}}, "barrier_to_diffusion_eV": {"r²SCAN+rVV10": 0.11, "rev-vdW-DF2": 0.16, "PBE0-D3(BJ)": 0.11, "r²SCAN": 0.11}, "the_step_across_that_top_in_r²SCAN+rVV10": {"gas's_move_Å": 3.7, "film's_largest_move_Å": 0.3, "smallest_ring_found_that_the_gas_passes_through": "our search found none, but can miss a large one", "top_above_the_minima_on_its_two_sides,_at_the_relaxations'_settings_eV": [0.08, 0.07]}}, "cell 2": {"search": "The potential tried 74 windows and relaxed 88 hops among 81 sites, in 24,819 force calls. The path repeats after 13.3 Å. DFT was run at 9 of its 9 tops, and at 3 of rival paths.", "highest_top": {"energy_above_the_free_gas_eV": {"r²SCAN+rVV10": -0.14, "rev-vdW-DF2": -0.15, "PBE0-D3(BJ)": -0.18, "r²SCAN": -0.02}, "r²SCAN+rVV10": {"zero-point_energy_above_the_free_gas's_eV": 0.03, "gas's_wavenumbers_per_cm": ["soft", "soft", "soft", 120, 160, 1310, 1310, 1320, 1540, 1550, 3010, 3120, 3130, 3150], "gas's_bonds_Å": [1.089, 1.091, 1.092, 1.092], "nearest_contacts_Å": "H···H 2.25, H···H 2.32, H···H 2.56, H···H 2.56, H···H 2.60, H···H 2.63", "gas's_Bader_charge": -0.01, "from_its_centre_to_the_untouched_film's_nearest_atom_Å": 2.66, "film's_largest_move_Å": "H 0.17", "film's_strain_energy_eV": 0.01, "film's_bonds_changed": "none", "gas's_atoms_from_its_centre_Å": "C 0.00 0.00 0.00; H 0.37 0.87 -0.55; H -0.69 0.33 0.78; H 0.84 -0.52 0.46; H -0.52 -0.67 -0.69", "film's_atoms_within_4_Å_of_that_centre": "H -1.00 -1.70 1.86; H 0.70 -0.04 -3.00; H 0.97 -0.02 3.00; H -2.88 -1.53 -0.21; H 1.79 2.41 -1.38; H -0.18 1.50 -2.97; H 0.16 -3.69 0.08; C 0.37 0.81 -3.61; C -1.73 -2.07 2.58; H 2.40 -1.96 -2.48; H -2.20 -1.22 3.08"}}, "barrier_to_diffusion_eV": {"r²SCAN+rVV10": 0.13, "rev-vdW-DF2": 0.11, "PBE0-D3(BJ)": 0.11, "r²SCAN": 0.08}, "the_step_across_that_top_in_r²SCAN+rVV10": {"gas's_move_Å": 2.5, "film's_largest_move_Å": 0.1, "smallest_ring_found_that_the_gas_passes_through": "our search found none, but can miss a large one", "top_above_the_minima_on_its_two_sides,_at_the_relaxations'_settings_eV": [0.03, 0.05]}}, "cell 3": {"search": "The potential tried 75 windows and relaxed 88 hops among 84 sites, in 27,563 force calls. The path repeats after 12.9 Å. DFT was run at 7 of its 8 tops, and at 9 of rival paths.", "highest_top": {"energy_above_the_free_gas_eV": {"r²SCAN+rVV10": -0.14, "rev-vdW-DF2": -0.14, "PBE0-D3(BJ)": -0.16, "r²SCAN": -0.04}, "r²SCAN+rVV10": {"zero-point_energy_above_the_free_gas's_eV": 0.03, "gas's_wavenumbers_per_cm": ["soft", "soft", "soft", "soft", 120, 1310, 1310, 1320, 1550, 1550, 3010, 3130, 3130, 3140], "gas's_bonds_Å": [1.091, 1.091, 1.091, 1.091], "nearest_contacts_Å": "H···H 2.90, H···O 3.02, H···O 3.11, H···H 3.21, H···O 3.27, H···Si 3.52", "gas's_Bader_charge": 0.0, "from_its_centre_to_the_untouched_film's_nearest_atom_Å": 3.16, "film's_largest_move_Å": "H 0.14", "film's_strain_energy_eV": 0.0, "film's_bonds_changed": "none", "gas's_atoms_from_its_centre_Å": "C 0.00 0.00 0.00; H -0.59 0.61 -0.69; H 0.95 -0.27 -0.47; H -0.56 -0.90 0.25; H 0.19 0.57 0.91", "film's_atoms_within_4_Å_of_that_centre": "H 1.56 -1.77 2.02; O -2.67 0.70 1.88; O -1.14 -0.94 3.30; C 1.52 -1.91 3.11"}}, "barrier_to_diffusion_eV": {"r²SCAN+rVV10": 0.08, "rev-vdW-DF2": 0.05, "PBE0-D3(BJ)": 0.06, "r²SCAN": 0.0}, "the_step_across_that_top_in_r²SCAN+rVV10": {"gas's_move_Å": 3.7, "film's_largest_move_Å": 0.1, "smallest_ring_found_that_the_gas_passes_through": "our search found none, but can miss a large one", "top_above_the_minima_on_its_two_sides,_at_the_relaxations'_settings_eV": [0.05, 0.03]}}, "cell 4": {"search": "The potential tried 74 windows and relaxed 58 hops among 70 sites, in 21,482 force calls. The path repeats after 18.2 Å. DFT was run at 11 of its 12 tops, and at 5 of rival paths.", "highest_top": {"energy_above_the_free_gas_eV": {"r²SCAN+rVV10": -0.11, "rev-vdW-DF2": -0.1, "PBE0-D3(BJ)": -0.14, "r²SCAN": 0.0}, "r²SCAN+rVV10": {"zero-point_energy_above_the_free_gas's_eV": 0.03, "gas's_wavenumbers_per_cm": ["soft", "soft", "soft", 140, 210, 1310, 1320, 1320, 1550, 1550, 3020, 3130, 3140, 3150], "gas's_bonds_Å": [1.089, 1.091, 1.092, 1.092], "nearest_contacts_Å": "H···H 2.41, H···H 2.52, H···H 2.55, H···H 2.63, H···H 2.74, H···H 2.90", "gas's_Bader_charge": 0.0, "from_its_centre_to_the_untouched_film's_nearest_atom_Å": 2.71, "film's_largest_move_Å": "H 0.25", "film's_strain_energy_eV": 0.0, "film's_bonds_changed": "none", "gas's_atoms_from_its_centre_Å": "C 0.00 0.00 0.00; H -0.80 -0.25 -0.69; H 0.26 -0.88 0.59; H -0.34 0.80 0.67; H 0.87 0.34 -0.56", "film's_atoms_within_4_Å_of_that_centre": "H -2.53 -0.24 1.37; H 1.98 2.01 0.77; H 1.60 -1.73 -1.87; H -2.81 -1.62 0.30; H 3.00 -1.37 -0.85; H 3.31 0.86 0.98; C -3.27 -0.97 1.06; C 3.06 1.88 0.68; C 2.70 -1.77 -1.82; H 3.33 2.00 -0.38; H -0.20 3.47 1.78"}}, "barrier_to_diffusion_eV": {"r²SCAN+rVV10": 0.12, "rev-vdW-DF2": 0.14, "PBE0-D3(BJ)": 0.12, "r²SCAN": 0.08}}, "cell 5": {"search": "The potential tried 73 windows and relaxed 57 hops among 62 sites, in 19,258 force calls. The path repeats after 17.5 Å. DFT was run at 6 of its 9 tops, and at 10 of rival paths.", "highest_top": {"energy_above_the_free_gas_eV": {"r²SCAN+rVV10": -0.15, "rev-vdW-DF2": -0.11, "PBE0-D3(BJ)": -0.15, "r²SCAN": 0.06}, "r²SCAN+rVV10": {"it_is": "the highest of a few structures that were relaxed across the path, as no saddle converged near the proposed one", "zero-point_energy_above_the_free_gas's_eV": 0.05, "gas's_wavenumbers_per_cm": ["soft", 100, 160, 180, 250, 1300, 1310, 1320, 1540, 1550, 3030, 3140, 3150, 3160], "gas's_bonds_Å": [1.088, 1.089, 1.091, 1.091], "nearest_contacts_Å": "H···H 2.40, H···H 2.45, H···O 2.49, H···H 2.50, H···O 2.69, H···H 2.75", "gas's_Bader_charge": 0.01, "from_its_centre_to_the_untouched_film's_nearest_atom_Å": 2.79, "film's_largest_move_Å": "H 0.22", "film's_strain_energy_eV": 0.03, "film's_bonds_changed": "none", "gas's_atoms_from_its_centre_Å": "C 0.00 0.00 0.00; H 0.32 -0.75 -0.72; H -0.34 0.89 -0.53; H 0.83 0.26 0.65; H -0.82 -0.41 0.60", "film's_atoms_within_4_Å_of_that_centre": "H -0.32 1.06 2.60; O -0.11 -0.02 -3.06; O 1.01 -2.63 1.53; H 1.12 0.16 3.08; C 0.09 0.40 3.36; H -0.49 -0.53 3.32; O -1.77 -1.89 -2.30; H -2.04 2.61 -1.17; O 3.12 -0.99 1.29; O -1.57 -3.08 1.04; O 3.60 0.35 -0.96; H -0.75 3.63 -0.55; Si 2.57 -2.52 1.10; Si -1.44 -0.83 -3.47; O 2.67 -2.88 -0.48; Si 0.75 1.20 -3.69"}}, "barrier_to_diffusion_eV": {"r²SCAN+rVV10": 0.11, "rev-vdW-DF2": 0.17, "PBE0-D3(BJ)": 0.14, "r²SCAN": 0.15}}}, "notes_on_the_results": {"doubts": ["The search in cell 1 stopped at its limit, so a lower path is more likely to have been missed there.", "In cell 2, r²SCAN+rVV10 confirmed no saddle at 1 of the path's tops, and slid well aside and below the proposal there, so the value may be too low.", "Across cell 4's highest top the gas's centre moves only 0.3 Å, so there it only turns or shifts, and a lower path may avoid that.", "In cell 4, r²SCAN+rVV10 confirmed no saddle at 1 of the path's tops, and slid well aside and below the proposal there, so the value may be too low.", "The search in cell 4 stopped at its limit, so a lower path is more likely to have been missed there.", "The relaxations from the two sides of cell 5's highest top ended in about the same place, so DFT hasn't shown what it joins.", "In cell 5, r²SCAN+rVV10 confirmed no saddle at 1 of the path's tops, and slid well aside and below the proposal there, so the value may be too low.", "The search in cell 5 stopped at its limit, so a lower path is more likely to have been missed there."]}, "run_times": ["r²SCAN+rVV10 relaxation and vibrations of the free gas, in VASP (5 atoms): 632 s on 16 vCPUs (Intel Xeon).", "single points in r²SCAN+rVV10, then rev-vdW-DF2, then r²SCAN, then PBE0-D3(BJ), in VASP, 16 runs (5 to 149 atoms): 166 to 2,942 s each on 16 vCPUs (AMD EPYC, Intel Xeon).", "r²SCAN+rVV10 relaxation of the film alone, in VASP, 6 runs (144 atoms): 348 to 1,077 s each on 16 vCPUs (AMD EPYC, Intel Xeon).", "the search for sites and paths with the learned potential PET-MAD-S 1.6, 5 runs (149 atoms): 3,011 to 6,649 s each on 16 vCPUs (AMD EPYC, Intel Xeon).", "r²SCAN+rVV10 relaxation of the gas at a site, in VASP, 20 runs (149 atoms): 286 to 3,569 s each on 16 vCPUs (AMD EPYC, Intel Xeon).", "r²SCAN+rVV10 search for the saddle at a top, in VASP, 76 runs (149 atoms): 407 to 2,905 s each on 16 vCPUs (AMD EPYC, Intel Xeon).", "r²SCAN+rVV10 relaxations from both sides of the highest top, in VASP, 5 runs (149 atoms): 754 to 2,670 s each on 16 vCPUs (AMD EPYC, Intel Xeon).", "single points in r²SCAN+rVV10, in VASP, 10 runs (144 atoms): 287 to 586 s each on 16 vCPUs (AMD EPYC, Intel Xeon).", "r²SCAN+rVV10 vibrations of the gas in the held film, in VASP, 10 runs (149 atoms): 1,284 to 3,044 s each on 16 vCPUs (AMD EPYC, Intel Xeon)."]}